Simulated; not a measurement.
{"formula": "Sr2CoMoO6", "space_group": "C2/m", "property": "lattice thermal conductivity", "of": {"temperature_K": 300}, "method": {"name": "harmonic phonons by finite displacements in r²SCAN+U", "program": "Our DFT code for the forces and phonopy 4.13 for the interpolation, with our own scripts for the force constants and sums", "known_error": "In our tests of r²SCAN, 11 of 136 crystals with a measured structure had an imaginary mode, and in 7 crystals whose lowest mode was at 20i to 73i cm⁻¹, VASP's lay within 9 cm⁻¹ of it."}, "notes": ["Wavevectors q are in the reciprocal axes of the conventional cell.", "The remaining notes are on the crystal's structure and ground state.", "In our tests on oxides, the gap in r²SCAN with a U missed measured ones by 0.5 eV on average, and was about as often too wide as too narrow.", "r²SCAN+U can choose the wrong magnetic order, or give one to a crystal that really has none.", "With a U, an order of the d orbitals can distort a crystal far more than it really does."], "caution": "Some of these results are doubtful; see the notes after them.", "values": {"conductivity_W_per_m_K": null}, "structure": {"cell": {"a": 9.689, "b": 5.58, "c": 5.632, "beta": 125.52}, "sites": [["Sr", "4i", 0.2512, 0, 0.7553], ["Co", "2a", 0, 0, 0], ["Mo", "2d", 0, 0.5, 0.5], ["O", "4i", 0.2602, 0, 0.3149], ["O", "8j", 0.0289, 0.2593, 0.7677]], "relaxed_in": "r²SCAN+U (U = 2.3 eV on Co and 2.7 eV on Mo)", "starting_structure": "a calculated one from the Materials Project"}, "ground_state": {"method": "r²SCAN+U", "program": "our DFT code", "energy_above_hull_meV_per_atom": 0, "magnetic_order": "antiferromagnetic"}, "notes_on_the_results": {"notes": ["No conductivity was calculated, since the Boltzmann equation needs every phonon to be real.", "There are imaginary modes at 1 of the 6 wavevectors that were calculated. The lowest calculated mode is 48i cm⁻¹ at the zone-boundary point q = (1, 0, 0). It has 60% of its kinetic energy on O and 40% on Sr. O moves furthest. So the crystal would distort at 0 K, unless zero-point motion prevents it. Heat can make such a structure stable, which harmonic phonons can't show.", "Its d or f orbitals are ordered, and how its modes split depends on which of their states the search found.", "The remaining notes are on the crystal's structure and ground state.", "The crystal's relaxation began in space group Fm-3m with 10 atoms in the primitive cell, and didn't keep that symmetry."]}, "run_times": {"this_property": ["Our DFT code, r²SCAN+U single point, 85 runs (spin-polarised): from 24 s (20 atoms, 108 k-points) to 4.2 min (40 atoms, 54 k-points) on 16 vCPUs, summing to 2.3 h.", "Our DFT code, PBEsol+U single point, 4 runs (20 atoms, spin-polarised): from 7 s (24 k-points, light settings) to 12 s (32 k-points) on 4 vCPUs (AMD EPYC), summing to 36 s.", "Our DFT code, PBEsol+U single point (20 atoms, 192 k-points, spin-polarised): 15 s on 16 vCPUs (AMD EPYC).", "Our DFT code, PBEsol+U search for the lowest filling of the orbitals, 2 runs (20 atoms, 15 k-points, spin-polarised, light settings): 4 to 41 s each on 4 vCPUs (AMD EPYC).", "Our DFT code, PBEsol+U relaxation (20 atoms, 32 k-points, spin-polarised, 5 steps): 15 s on 16 vCPUs (AMD EPYC).", "Our DFT code, PBEsol+U single point with band energies, 3 runs (20 atoms, 192 k-points, spin-polarised): from 14 s (bands at 50 k-points) to 23 s (bands at 92 k-points) on 16 vCPUs (AMD EPYC), summing to 52 s.", "Our DFT code, PBEsol+U DFPT permittivity and Born charges with their ground state (20 atoms, 64 k-points, 128-point k-mesh for the field's response in a reduced basis, spin-polarised): 3.4 min on 16 vCPUs (AMD EPYC).", "phonopy, phonon spectrum and thermal properties from given force constants (10 atoms): 5 s on 4 vCPUs (AMD EPYC).", "phonopy, phonon density of states from given force constants (10 atoms): 3 s on 4 vCPUs (AMD EPYC).", "Together these used 38 vCPU-hours."]}}